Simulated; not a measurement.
{"formula": "Sc6AgGa2", "space_group": "P4_2/mnm", "property": "altermagnetism and spin splitting", "method": {"name": "r²SCAN", "program": "dft", "known_error": "Its classing of a given order agreed with a second analysis for all 137 antiferromagnets in our tests, so it is as sure as the calculated order and structure."}, "caution": "The crystal's structure or ground state is in some doubt; see the notes after the results.", "structure": {"cell": {"a": 9.089, "c": 4.597}, "sites": [["Sc", "4f", 0.3715, 0.3715, 0], ["Sc", "8i", 0.0231, 0.319, 0], ["Ag", "2a", 0, 0, 0], ["Ga", "4g", 0.2952, 0.7048, 0]], "relaxed_in": "r²SCAN", "starting_structure": "a calculated one from the Alexandria database"}, "values": {"is_altermagnet": false, "largest_spin_moment_within_a_sphere_μB": 0.24, "best_other_order_less_best_altermagnet_meV_per_magnetic_atom": -5.1}, "ground_state": {"method": "r²SCAN", "program": "dft", "energy_above_hull_meV_per_atom": 101, "magnetic_order": "antiferromagnetic", "kind_of_order_is_decided_in_this_method": false}, "notes_on_the_results": {"notes": ["In the calculated order, spins are opposed in half of the Sc2–Sc2 pairs at 3.28 Å and in none at 3.32 Å. An element's sites are numbered as they come in the structure. The real crystal's pattern can be another.", "It isn't an altermagnet, since a translation takes one spin's atoms to the other's, which makes the two spins' bands the same at every k-point. Of the orders that were searched, the best altermagnet lies 5.1 meV per magnetic atom higher.", "The remaining notes are on the crystal's structure and ground state.", "The magnetic order is undecided, since the lowest states are too close to rank with confidence. DFT often gives a metal weak moments that the real one lacks, so this one's may not be real.", "In its magnetic order, a distortion shifts atoms by up to 0.02 Å, which is averaged out in the structure that is given."]}}